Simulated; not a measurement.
{"formula": "Sc4OsCu2Ga", "space_group": "R-3m", "property": "electric field gradients and quadrupole couplings", "method": {"name": "r²SCAN", "program": "dft", "known_error": "These runs use's own PAW data, which differ from the ground state's."}, "notes": ["The gradients are for atoms at rest. Vzz is the tensor's principal value of largest size. A coupling is the size of eQVzz/h, for the isotope's tabulated quadrupole moment Q (Stone, IAEA, INDC(NDS)-0833, 2021). A site's number counts its element's sites in the structure's order.", "Spin–orbit coupling is left out, which can move the gradients at and beside Os. In our tests it moved some heavy elements' by next to nothing, and Bi's in Bi₂Se₃ by over half.", "We haven't compared a gradient at Os with measurement, so the known error doesn't cover it."], "caution": "Some of these results are doubtful; see the notes after them.", "values": {"sites": {"Sc1": {"Vzz_1e21_V_per_m2": -1.62, "asymmetry": 0.0, "isotope": "45Sc", "quadrupole_coupling_size_MHz": 8.59, "highest_NQR_line_MHz": 1.84}, "Sc2": {"Vzz_1e21_V_per_m2": 1.1, "asymmetry": 0.0, "isotope": "45Sc", "quadrupole_coupling_size_MHz": 5.84, "highest_NQR_line_MHz": 1.25}, "Os": {"Vzz_1e21_V_per_m2": 0.36, "asymmetry": 0.0, "Vzz_axis": "along c (towards a neighbouring Sc)", "isotope": "189Os", "quadrupole_coupling_size_MHz": 7.53, "highest_NQR_line_MHz": 3.77}, "Cu": {"Vzz_1e21_V_per_m2": -0.87, "asymmetry": 0.0, "isotope": "63Cu", "quadrupole_coupling_size_MHz": 4.63, "highest_NQR_line_MHz": 2.32}, "Ga": {"Vzz_1e21_V_per_m2": -1.18, "asymmetry": 0.0, "isotope": "69Ga", "quadrupole_coupling_size_MHz": 4.89, "highest_NQR_line_MHz": 2.45}}}, "structure": {"cell": {"a": 4.596, "c": 22.662}, "sites": [["Sc", "6c", 0, 0, 0.1204], ["Sc", "6c", 0, 0, 0.3712], ["Os", "3a", 0, 0, 0], ["Cu", "6c", 0, 0, 0.2495], ["Ga", "3b", 0, 0, 0.5]], "relaxed_in": "r²SCAN", "starting_structure": "a calculated one from the Alexandria database"}, "ground_state": {"method": "r²SCAN", "program": "dft", "energy_above_hull_meV_per_atom": 0, "magnetic_order": "none"}, "notes_on_the_results": {"notes": ["At Os, a coarser mesh of k-points changes the gradient by 14%.", "By Löwdin's projections in the DFT code, Os's d orbitals hold 7.36 electrons, and dxy + dx²−y² − (dxz + dyz)/2 − dz² is +0.06, with z along the axis of Vzz. These counts move charge from anions to cations, so they compare only between sites with like neighbours, and to about 0.03 electron. A positive imbalance makes Vzz more positive, but uneven p orbitals, which aren't counted, often outweigh it.", "At Sc1, Sc2, Cu and Ga, a coarser mesh of k-points may change the gradient by up to a quarter, or by 0.04 × 10²¹ V/m² where it is small."]}, "run_times": {"this_property": ["r²SCAN single point with electric field gradients (8 atoms, 2,916 k-points): 61 s on 4 vCPUs (Intel Xeon).", "r²SCAN single point with electric field gradients on a coarser k-mesh as a check (8 atoms, 1,372 k-points): 52 s on 4 vCPUs (Intel Xeon).", "r²SCAN single point (8 atoms, 864 k-points): 38 s on 4 vCPUs (Intel Xeon).", "Together these used 10 vCPU-minutes."]}}